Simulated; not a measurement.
{"formula": "Co5Zn2AlB2", "space_group": "P4/mbm", "property": "magnetic ground state among collinear orders", "method": {"name": "r²SCAN", "program": "dft", "known_error": "On metals of V to Ni other than oxides and halides in our tests, it told rightly whether a magnet has a net moment or is an antiferromagnet in 82 of 96, made strong magnets' net moments 14% too large on average, and gave moments to 13 of 22 that have no magnetic order. Its competing phases and elements may have used any of our builds. Put on one zero, their energies agreed within 0.13 meV per atom in nine of ten, but about one magnetic run in fifty ended in another state."}, "notes": ["r²SCAN puts the magnetic metals Cr, Fe and Co too low in energy beside many of their compounds, so one that has been made can seem unstable, most of all where that element is among its competing phases."], "structure": {"cell": {"a": 8.643, "c": 2.697}, "sites": [["Co", "2c", 0, 0.5, 0.5], ["Co", "8j", 0.0688, 0.2189, 0.5], ["Zn", "4g", 0.1778, 0.6778, 0], ["Al", "2a", 0, 0, 0], ["B", "4g", 0.376, 0.876, 0]], "relaxed_in": "r²SCAN", "starting_structure": "a calculated one from the Alexandria database"}, "values": {"magnetic_order": "none", "kind_of_order_is_decided_in_this_method": true, "net_moment_μB_per_formula_unit": 0.0}, "ground_state": {"method": "r²SCAN", "program": "dft", "energy_above_hull_meV_per_atom": 104}, "notes_on_the_results": {"notes": ["No lower state came from starting with parallel or opposed spins. The first, coarse run had moments, which died in the relaxation."]}}